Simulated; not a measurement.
{"material": "amorphous SiO₂/largely crystalline HfO₂ with an oxide layer of 75% Ta and 25% B", "family": "dipole layers between amorphous silica and largely crystalline hafnia", "design": {"dopant": "Ta", "codopant": "B", "share": 25}, "added_cations_1e14_per_cm2": {"B": 1.81, "Ta": 5.44}, "method": "Learned potentials made this structure. NEP89 quenched the two films, and PET-MAD relaxed them, and then, with every mass set to 25 u, melted the middle of the stack at 5000 K, held it at 3200 K for 4.5 ps, cooled it to 1400 K in 9 ps and then to 100 K, and relaxed it. r²SCAN at 500 eV (PAW, Γ point, dipole correction) then relaxed it for up to 12 steps, towards 0.12 eV/Å. Atoms tagged 0 stayed where the potentials put them, and those tagged 2 moved as one body. The undoped stacks' and crystalline oxides' values were calculated beforehand in the DFT code, with the same PAW files. A threshold shift is the vacuum step of a blank, which is the same stack with a layer of HfO₂, less this stack's.", "check_against_measurements": "This method missed its check: for six elements, differences between mean shifts were 0.32 V off, where 0.25 was allowed and predicting no change gives 0.44. That supports a large change's direction, and not its size. The other quantities are unchecked.", "limits": "There is no silicon channel, gate metal or fixed charge, and the layer was put at the interface by hand. The potentials have no explicit long-range electrostatics. PET-MAD's energies favour large dipoles more than r²SCAN's do, so it probably exaggerates differences between layers. The slab's free faces can set its gap. The melt's height is fixed by an assumed volume for each oxide, which the added thickness mostly repeats.", "note": "This is one small glass. Its step scatters from glass to glass by 0.6 to 1.2 V, depending on the layer, so only the mean of many is a prediction. A state's shares are as the DFT code divides it among the atoms, and another division would give other shares.", "zero_of_the_shifts": "The blank only adds HfO₂ to HfO₂, which should shift nothing, yet its vacuum step lies 0.26 ± 0.05 V from that of the stack with no layer, for an unknown cause. So the zero of these shifts is unsure by about that much, and those from the blank were mostly more negative than the measured ones. This layer's mean shift is negative from the blank and positive from the stack with no layer, so the calculation doesn't show which way it moves a threshold.", "threshold_shift_of_all_cells_V": {"mean": -0.189, "standard_error": 0.071, "cells": 127, "mean_from_the_stack_with_no_layer": 0.075}, "r2SCAN": {"vacuum_step_hafnia_less_silica_eV": -1.087, "slab_gap_eV": 4.212, "highest_filled_state_shares": {"Si": 0.0, "O": 0.96, "Hf": 0.04, "Ta": 0.0, "B": 0.0}, "lowest_empty_state_shares": {"Si": 0.01, "O": 0.35, "Hf": 0.06, "Ta": 0.58, "B": 0.0}, "threshold_shift_V": 0.466, "largest_force_left_eV_per_angstrom": 0.117, "dopants": {"B": {"effective_coordination_number": 2.99, "oxygen_bond_angstrom": 1.359, "share_of_its_oxygens_on_Si": 0.67, "share_of_its_oxygens_on_Hf": 0.0}, "Ta": {"effective_coordination_number": 4.78, "oxygen_bond_angstrom": 1.914, "share_of_its_oxygens_on_Si": 0.29, "share_of_its_oxygens_on_Hf": 0.42}}, "Si_O_Si_bridges": 40, "oxygens_on_one_Si": 16, "O_O_bonds": 0}, "structure_from_the_learned_potentials": {"cell_angstrom": [10.5, 10.5, 30.0], "elements": "Si O O Si Si O O O O Si O O O Si O Si O Si O O O O Si O Si Si Si Si O O Si O O O Si Si Si Si O O O O Si O O O Si O O O O O O O O Si O O O O O O O O O Si O Si O Si O Si O O O Hf O O Hf O Hf Hf Hf O O Hf Hf O Hf O O O Hf O Hf O O O O O Hf Hf O O Hf O Hf O O O O O O Hf Hf O O Hf O O O O O Hf O Hf O O O Hf O Hf O O O Hf Hf O O Hf O O O O O O Ta Ta O O O Ta O O O O B O O Ta O O Ta B O O O O O Ta", "tags": "01111010111010101101110001110011001101001000010100111111110111100010000121221121212121122221121111212221221111211112212212112222221221121211212111111111111111111111111111", "positions_angstrom": [[6.169, 8.598, 8.685], [0.67, 8.88, 18.87], [9.774, 2.9, 10.339], [8.524, 9.61, 10.092], [7.028, 2.802, 13.706], [3.147, 6.063, 6.926], [2.652, 6.293, 11.795], [7.966, 6.501, 6.183], [5.673, 7.959, 10.084], [7.316, 5.151, 15.913], [0.858, 0.261, 14.716], [3.481, 0.656, 8.346], [5.591, 2.896, 13.013], [1.668, 5.991, 7.616], [7.535, 9.34, 11.365], [1.436, 3.488, 6.317], [2.748, 10.267, 17.115], [5.833, 0.312, 14.884], [7.749, 8.847, 8.877], [4.486, 4.943, 13.173], [4.944, 1.272, 10.372], [2.143, 8.584, 10.697], [9.06, 3.06, 6.663], [9.16, 4.525, 7.307], [2.323, 1.757, 8.533], [9.569, 2.734, 11.955], [5.026, 8.407, 13.306], [1.729, 7.008, 10.658], [2.502, 4.258, 5.304], [5.231, 5.897, 5.526], [9.444, 7.103, 10.08], [8.049, 2.971, 12.456], [0.892, 1.212, 9.055], [1.892, 6.64, 9.096], [6.85, 7.848, 11.222], [2.6, 9.607, 11.865], [6.396, 6.218, 6.67], [9.856, 8.996, 17.891], [6.425, 4.864, 7.607], [9.197, 1.808, 7.696], [5.98, 9.341, 14.215], [5.918, 7.503, 7.526], [6.14, 3.351, 7.03], [2.119, 2.193, 6.981], [5.834, 2.175, 8.1], [2.861, 2.732, 9.689], [3.899, 4.96, 5.953], [2.239, 5.532, 14.358], [10.445, 3.09, 5.722], [4.702, 3.563, 6.281], [5.112, 8.605, 16.58], [2.585, 0.676, 11.435], [0.195, 6.47, 10.899], [0.004, 3.633, 12.977], [6.098, 7.443, 12.56], [3.536, 1.91, 10.943], [3.548, 3.109, 12.004], [8.88, 0.633, 9.887], [7.493, 2.953, 6.148], [10.096, 7.827, 16.736], [8.044, 6.797, 10.875], [9.837, 8.691, 10.216], [4.25, 0.599, 14.65], [9.209, 6.753, 8.514], [0.376, 6.528, 6.696], [5.028, 0.92, 8.764], [7.559, 6.48, 14.967], [9.854, 1.72, 9.178], [5.696, 10.062, 8.264], [9.309, 6.097, 7.066], [1.32, 4.409, 7.677], [3.319, 6.042, 13.252], [7.336, 10.172, 22.878], [4.131, 9.311, 12.307], [2.083, 2.437, 24.644], [5.587, 3.808, 23.169], [8.756, 2.506, 18.492], [5.324, 6.191, 20.66], [3.838, 6.392, 24.271], [0.618, 1.015, 18.94], [2.086, 3.807, 23.171], [2.255, 10.451, 19.446], [9.086, 9.058, 23.171], [5.645, 8.802, 21.11], [5.589, 5.247, 24.695], [7.237, 7.584, 20.504], [0.454, 7.667, 20.587], [7.335, 7.646, 22.687], [0.338, 6.394, 24.271], [0.334, 7.646, 22.687], [9.086, 7.688, 24.644], [2.211, 6.498, 20.565], [1.951, 5.041, 19.179], [5.588, 10.497, 24.694], [9.079, 4.66, 18.868], [2.07, 9.01, 21.015], [7.573, 5.779, 19.59], [2.104, 1.26, 20.927], [2.083, 7.687, 24.646], [9.712, 10.449, 17.157], [2.086, 9.058, 23.173], [7.338, 6.393, 24.271], [3.831, 7.646, 22.688], [3.756, 9.099, 19.09], [0.336, 1.144, 24.269], [0.336, 10.171, 22.881], [3.698, 2.676, 20.623], [5.629, 3.038, 21.081], [10.095, 1.3, 12.62], [9.101, 1.085, 20.852], [0.332, 2.395, 22.685], [1.402, 5.275, 17.189], [9.001, 3.662, 20.863], [7.524, 2.16, 20.423], [5.569, 5.393, 18.753], [9.086, 10.496, 24.695], [3.83, 2.395, 22.685], [6.731, 9.369, 17.781], [0.338, 4.922, 22.882], [2.087, 10.496, 24.695], [6.438, 3.453, 18.695], [5.584, 2.438, 24.64], [1.98, 3.791, 20.985], [5.456, 1.908, 17.953], [2.089, 5.245, 24.696], [3.837, 1.144, 24.269], [9.084, 2.438, 24.64], [3.837, 4.922, 22.881], [5.584, 7.688, 24.643], [9.087, 3.809, 23.169], [0.446, 3.568, 18.91], [7.337, 1.145, 24.268], [3.836, 10.171, 22.881], [9.09, 8.332, 21.082], [3.634, 6.658, 18.344], [5.586, 9.059, 23.17], [3.99, 7.634, 20.549], [7.332, 2.398, 22.684], [10.442, 6.074, 19.454], [0.227, 2.236, 20.581], [9.088, 5.247, 24.695], [6.665, 0.642, 19.058], [7.337, 4.924, 22.879], [3.931, 1.317, 19.151], [2.203, 7.864, 16.005], [3.976, 7.358, 13.949], [8.897, 7.813, 15.164], [3.521, 8.347, 17.313], [9.587, 2.329, 15.584], [4.082, 2.428, 16.577], [7.207, 3.86, 14.913], [0.376, 2.163, 14.191], [7.804, 8.93, 16.154], [2.23, 2.407, 14.303], [3.827, 4.155, 19.132], [8.569, 4.988, 16.966], [4.532, 3.662, 12.749], [6.978, 1.275, 14.265], [8.471, 8.727, 18.691], [10.13, 1.78, 17.403], [6.079, 0.513, 16.522], [1.527, 9.258, 13.039], [2.865, 1.303, 15.8], [0.573, 9.684, 13.905], [1.358, 2.152, 16.692], [6.106, 7.753, 18.775], [10.12, 6.304, 14.769], [5.979, 5.393, 16.791], [9.871, 8.997, 14.022], [1.21, 6.306, 15.704]]}, "structure_after_r2SCAN": {"cell_angstrom": [10.5, 10.5, 30.0], "elements": "Si O O Si Si O O O O Si O O O Si O Si O Si O O O O Si O Si Si Si Si O O Si O O O Si Si Si Si O O O O Si O O O Si O O O O O O O O Si O O O O O O O O O Si O Si O Si O Si O O O Hf O O Hf O Hf Hf Hf O O Hf Hf O Hf O O O Hf O Hf O O O O O Hf Hf O O Hf O Hf O O O O O O Hf Hf O O Hf O O O O O Hf O Hf O O O Hf O Hf O O O Hf Hf O O Hf O O O O O O Ta Ta O O O Ta O O O O B O O Ta O O Ta B O O O O O Ta", "tags": "01111010111010101101110001110011001101001000010100111111110111100010000121221121212121122221121111212221221111211112212212112222221221121211212111111111111111111111111111", "positions_angstrom": [[6.169, 8.598, 8.685], [0.963, 8.746, 18.815], [9.721, 2.918, 10.309], [8.536, 9.607, 10.083], [7.06, 2.806, 13.772], [3.147, 6.063, 6.926], [2.651, 6.29, 11.832], [7.966, 6.501, 6.183], [5.692, 7.956, 10.09], [7.346, 5.097, 16.033], [0.678, 0.179, 14.505], [3.481, 0.656, 8.346], [5.608, 2.897, 13.113], [1.668, 5.991, 7.616], [7.558, 9.338, 11.36], [1.436, 3.488, 6.317], [2.98, 10.275, 17.21], [5.952, 0.289, 14.977], [7.749, 8.847, 8.877], [4.461, 4.924, 13.183], [4.946, 1.26, 10.372], [2.238, 8.561, 10.664], [9.06, 3.06, 6.663], [9.16, 4.525, 7.307], [2.323, 1.757, 8.533], [9.554, 2.726, 11.937], [5.075, 8.408, 13.348], [1.757, 7.0, 10.668], [2.502, 4.258, 5.304], [5.231, 5.897, 5.526], [9.464, 7.105, 10.08], [8.073, 3.062, 12.527], [0.892, 1.212, 9.055], [1.892, 6.64, 9.096], [6.873, 7.849, 11.227], [2.652, 9.566, 11.866], [6.396, 6.218, 6.67], [10.221, 9.051, 17.767], [6.425, 4.864, 7.607], [9.197, 1.808, 7.696], [6.021, 9.315, 14.295], [5.918, 7.503, 7.526], [6.14, 3.351, 7.03], [2.119, 2.193, 6.981], [5.834, 2.175, 8.1], [2.865, 2.712, 9.711], [3.899, 4.96, 5.953], [2.263, 5.568, 14.434], [10.445, 3.09, 5.722], [4.702, 3.563, 6.281], [5.322, 8.573, 16.759], [2.592, 0.641, 11.453], [0.217, 6.485, 10.908], [0.099, 3.552, 12.91], [6.144, 7.458, 12.581], [3.54, 1.878, 10.963], [3.564, 3.032, 12.069], [8.88, 0.624, 9.859], [7.493, 2.953, 6.148], [10.346, 7.833, 16.635], [8.066, 6.798, 10.875], [9.852, 8.693, 10.194], [4.375, 0.635, 14.807], [9.209, 6.753, 8.514], [0.376, 6.528, 6.696], [5.028, 0.92, 8.764], [7.586, 6.411, 15.069], [9.854, 1.72, 9.178], [5.696, 10.062, 8.264], [9.309, 6.097, 7.066], [1.32, 4.409, 7.677], [3.318, 6.045, 13.295], [7.296, 10.095, 23.022], [4.18, 9.329, 12.355], [2.042, 2.36, 24.788], [5.546, 3.731, 23.312], [8.832, 2.396, 18.533], [5.323, 6.156, 20.77], [3.798, 6.315, 24.415], [0.547, 0.84, 19.164], [2.046, 3.73, 23.315], [2.323, 10.415, 19.556], [9.045, 8.981, 23.315], [5.586, 8.693, 21.272], [5.548, 5.169, 24.839], [7.144, 7.4, 20.727], [0.394, 7.654, 20.62], [7.294, 7.569, 22.831], [0.298, 6.316, 24.415], [0.293, 7.568, 22.831], [9.046, 7.611, 24.788], [2.145, 6.459, 20.658], [1.888, 4.952, 19.348], [5.548, 10.42, 24.838], [9.026, 4.541, 18.985], [2.024, 8.966, 21.134], [7.529, 5.634, 19.724], [2.133, 1.21, 21.04], [2.043, 7.61, 24.79], [10.227, 10.483, 16.994], [2.045, 8.98, 23.316], [7.298, 6.316, 24.414], [3.79, 7.568, 22.832], [3.836, 9.076, 19.267], [0.296, 1.067, 24.413], [0.296, 10.094, 23.025], [3.696, 2.632, 20.752], [5.611, 3.016, 21.226], [9.997, 1.263, 12.52], [9.083, 0.997, 21.061], [0.292, 2.318, 22.829], [1.506, 5.238, 17.333], [8.978, 3.554, 20.981], [7.518, 2.062, 20.624], [5.557, 5.27, 18.895], [9.046, 10.419, 24.838], [3.789, 2.318, 22.829], [7.053, 9.361, 17.883], [0.298, 4.845, 23.025], [2.046, 10.418, 24.839], [6.494, 3.34, 18.854], [5.543, 2.361, 24.784], [1.939, 3.721, 21.133], [5.595, 1.781, 18.092], [2.049, 5.168, 24.84], [3.796, 1.067, 24.413], [9.043, 2.361, 24.784], [3.796, 4.844, 23.025], [5.544, 7.611, 24.786], [9.046, 3.732, 23.313], [0.444, 3.454, 19.047], [7.297, 1.068, 24.411], [3.795, 10.094, 23.025], [9.029, 8.217, 21.159], [3.857, 6.678, 18.541], [5.545, 8.982, 23.314], [3.92, 7.581, 20.682], [7.291, 2.32, 22.828], [10.396, 5.978, 19.575], [0.208, 2.121, 20.742], [9.047, 5.17, 24.838], [6.773, 0.558, 19.219], [7.297, 4.847, 23.023], [4.017, 1.295, 19.285], [2.444, 7.761, 16.165], [4.017, 7.355, 13.96], [8.99, 7.69, 15.145], [3.714, 8.345, 17.459], [9.975, 2.412, 15.701], [4.342, 2.507, 16.694], [7.244, 3.801, 15.038], [0.429, 2.059, 14.118], [8.031, 8.892, 16.164], [2.237, 2.346, 14.546], [3.79, 4.132, 19.303], [8.597, 4.936, 17.085], [4.54, 3.633, 12.8], [7.062, 1.26, 14.299], [8.879, 8.944, 18.617], [10.371, 1.807, 17.547], [6.28, 0.467, 16.607], [1.561, 9.142, 12.994], [3.068, 1.397, 16.018], [0.505, 9.558, 13.75], [1.699, 2.138, 17.159], [6.442, 7.844, 18.929], [10.186, 6.146, 14.923], [6.03, 5.328, 16.952], [9.864, 8.779, 13.84], [1.292, 6.3, 15.869]]}, "run_times": ["melt and quench of 2 cells with the learned potential PET-MAD, 64 runs (170 atoms): 2,229 to 7,857 s each on 4 vCPUs (AMD EPYC, Intel Xeon).", "r²SCAN relaxation, 128 runs (170 atoms): 117 to 1,176 s each on 16 vCPUs (AMD EPYC, Intel Xeon).", "HSE06 single point, 4 runs (170 atoms): 427 to 1,407 s each on 16 vCPUs (AMD EPYC, Intel Xeon)."]}